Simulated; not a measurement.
{"step": "Ni(iPr-amd)* → Ni(CH3CH(CH2)NC(CH3)NCH(CH3)CH3)* + H*", "abbreviations": {"iPr-amd": "N,N'-diisopropylacetamidinate, C8H17N2"}, "face": "NiSi(010)", "about": "Part of a network of reactions for the thermal atomic layer deposition of NiSi on itself. The slab was cut from the crystal at rev-vdW-DF2's lattice (a = 5.156, b = 3.364, c = 5.600 Å), and is 6.7 Å thick, with its lowest 40% of atoms held and Ni and Si outermost. In rev-vdW-DF2 its surface energy is 16% above that of the lowest face that was tried, (111), at chemical potentials midway between those of the film's equilibria with its two neighbouring solids. In rev-vdW-DF2's tests of this slab with Cl, CO and an adatom, a finer k-mesh than the energies' moved an energy of adsorption by up to 0.01 eV (0.9%), a wider cell (where the site was the same) by 0.05 eV (3.9%), and more held layers by 0.03 eV (2.3%), where the percentages are of those energies' mean size. Large adsorbates in the wide cell also shift the top atoms sideways, by up to 0.5 Å, which those tests don't cover. ", "method": "Plane-wave PAW DFT in our DFT code. rev-vdW-DF2 made the structures and vibrations, from starts that learned potentials proposed, and r²SCAN+rVV10, optB88-vdW and RPBE are single points on those structures. optB88-vdW is close kin to rev-vdW-DF2, so their agreement shows little, and RPBE has no dispersion, so it binds large fragments too weakly. A star marks what is adsorbed. Each fragment is alone in its cell on a clean face, where a film that grows is crowded and rough. Energies are electronic, with no zero-point energy unless they say so. The slab is Ni60Si60, with its lowest 48 atoms held, in a cell of 1.73 nm² by 25 Å, with a dipole correction. Its k-mesh is 2×2 shifted for structures and 3×3 shifted for energies, which are extrapolated from a Gaussian smearing of 0.2 eV. Each energy had a search for lower electronic states. rev-vdW-DF2's also tested for a magnet, and the other methods have spin only where it found one. Wavenumbers are with the slab held still, so by the reduced mass the stretch of a bond to one of its atoms is too low, by up to about half where that atom is much the lighter. Reactants and products are each at their lowest found, and apart, from runs that aren't among those timed here. Atoms count as bonded within 1.22 times the sum of their covalent radii plus 0.1 Å, and hollows of different stacking aren't told apart.", "search": "The learned potential PET-MAD began 18 scans and 40 guesses with the bonds half made, and refined the lowest, which it also tried at 24 other places. Another learned potential climbed from 32 copies of the lowest tops. DFT tried 2 of the lowest paths, and a lower one may exist. Moves between sites and conformers are taken to be faster than the step. One calculator jumped between all these structures, which is the likely cause of any warning on its trajectory's energy.", "known_errors": ["Against 15 barriers of small molecules on Ru, Rh, Ir and NiAl, derived from measurements (three are those of functionals that match molecular beams, one of them RPBE), the mean absolute error was 0.41 eV (46% of the mean size) in rev-vdW-DF2, 0.50 (55%) in r²SCAN+rVV10, 0.35 (39%) in optB88-vdW and 0.16 (18%) in RPBE. On average rev-vdW-DF2 put the 7 from the gas 0.56 eV (77%) too low, the 5 splittings on the surface 0.29 eV (31%) too low and the 3 recombinations 0.28 eV (22%) too high. In rev-vdW-DF2, 29 differences between them of over 0.2 eV (0.87 on average) were 58% off, and 86% had the right sign. So rev-vdW-DF2 missed our pass mark (0.2 eV and 25%, with differences under 50% off and 85% right in sign). RPBE met it. Trends between faces are barely tested. No measured case had a halogen, a precursor or a large ligand, or was on Mo or a silicide.", "In all 26 whole reactions that were checked against tabulated enthalpies (of metal halides, carbonyls and RuO₄), all four methods put the way from the gaseous precursor to the film too far uphill, by a mean 1.6 to 1.9 eV a molecule (47% to 57% of the mean size). Their spread doesn't show this error, and how it's shared among the steps is unknown.", "A random 162 steps were searched again on PET-MAD alone, about three times as hard and from another seed. In rev-vdW-DF2 its top was over 0.1 eV lower (about 14% of a typical barrier) in 24, and that much higher in 11. Only 10 of the lower ones were converged saddles that lead to the products, and those were at most 0.5 eV lower.", "As a test of the program alone, VASP made r²SCAN+rVV10 single points on the same structures for 1099 steps of smaller fragments without spin. Its barriers differed from our DFT code's by a mean 0.004 eV (0.6% of their mean size), and by at most 0.03."], "outcome": "The top is a saddle that was converged on DFT's forces, with a negative curvature along its mode. DFT relaxations from its two sides gave the structures before and after it. Those could stop at 0.05 eV/Å, so either may be a shelf and no true minimum.", "top_above_the_reactants_eV": {"rev-vdW-DF2": 1.24, "r²SCAN+rVV10": 1.24, "optB88-vdW": 1.29}, "reaction_energy_eV": {"rev-vdW-DF2": -0.55, "r²SCAN+rVV10": -0.81, "optB88-vdW": -0.56, "signs": "agree"}, "rates": {"about": "By transition-state theory, at kT/h over the highest in free energy of the top and the two sides, with no tunnelling, diffusion or count of equivalent paths. Where two fragments meet, a constant is per site, and is to be multiplied by both coverages. The adsorbate's atoms vibrate harmonically on a rigid slab, with imaginary modes and those under 50 cm⁻¹ raised to that, which understates the entropy of what is loosely bound.", "°C": [200, 300, 400], "forward": {"rev-vdW-DF2_zero_point_change_to_the_top_eV": -0.15, "rev-vdW-DF2_prefactor_over_the_top_at_300_°C_per_s": "5.5e+11", "log10_rate_constant_per_s": {"rev-vdW-DF2": [0.1, 2.1, 3.6], "r²SCAN+rVV10": [0.1, 2.1, 3.6], "optB88-vdW": [-0.4, 3.2], "RPBE": [-4.8, -1.9, 0.1], "range_without_RPBE": [0.5, 0.4, 0.4]}}, "backward": {"rev-vdW-DF2_zero_point_change_to_the_top_eV": -0.03, "rev-vdW-DF2_prefactor_over_the_top_at_300_°C_per_s": "5.2e+12", "log10_rate_constant_per_s": {"rev-vdW-DF2": [-6.0, -2.7, -0.4], "r²SCAN+rVV10": [-8.8, -5.0, -2.3], "optB88-vdW": [-6.7, -3.3, -0.9], "RPBE": [-6.1, -2.8, -0.4], "range": [2.8, 2.3, 1.9], "range_without_RPBE": [2.8, 2.3, 1.9]}}}, "in_rev-vdW-DF2": {"apart": {"Ni(iPr-amd)*": "Ni to 3 Ni and 3 Si; N to 1 Ni; N to 1 Si", "Ni(CH3CH(CH2)NC(CH3)NCH(CH3)CH3)*": "Ni to 3 Ni and 3 Si; C to 1 Si; N to 1 Si; N to 1 Ni", "H*": "H to 1 Si"}, "along_the_path": {"before": {"eV_against_the_top_on_the_structures_mesh": -1.23, "parting_C25–H26_Å": 1.11, "bonded": "Ni to 3 Ni and 3 Si; N to 1 Ni; N to 1 Si"}, "top": {"eV_against_the_top_on_the_structures_mesh": 0.0, "parting_C25–H26_Å": 1.74, "bonded": "Ni to 4 Ni and 3 Si; N to 1 Ni; N to 1 Si; C to 1 Ni; H to 1 Ni"}, "after": {"eV_against_the_top_on_the_structures_mesh": -0.11, "parting_C25–H26_Å": 2.29, "bonded": "Ni to 4 Ni and 3 Si; N to 1 Ni; N to 1 Si; C to 1 Ni; H to 2 Ni"}}, "at_the_top": {"bonds_to_the_slab_Å": {"Ni1–Si(s)": [2.19, 2.22, 2.33], "Ni1–Ni(s)": [2.42, 2.55, 2.65, 2.72], "N7–Ni(s)": [2.05], "N18–Si(s)": [1.84], "C25–Ni(s)": [2.11], "H26–Ni(s)": [1.55]}, "own_bonds_Å": {"C2–C6": 1.5, "Ni1–N7": 2.01, "C6–N7": 1.37, "N7–C8": 1.51, "C8–C10": 1.53, "C8–C14": 1.53, "C6–N18": 1.34, "N18–C19": 1.49, "C19–C21": 1.54, "C19–C25": 1.53}, "bader_charge_e": -1.08, "bader_charges_e": {"Ni1": -0.18, "C2": 0.02, "C6": 0.93, "N7": -1.05, "C8": 0.3, "C10": 0.02, "C14": 0.01, "N18": -1.39, "C19": 0.33, "C21": 0.02, "C25": -0.17}, "work_function_eV": {"clean": 5.02, "with_it": 4.02}, "d_band_centre_of_the_bonded_atoms_when_clean_eV": -1.97, "largest_move_of_a_slab_atom_Å": 0.39, "wavenumbers_cm-1": "699i 59 66 89 125 130 158 172 187 190 210 213 219 226 232 248 274 279 312 347 354 395 401 428 484 497 558 581 601 679 746 775 817 867 895 905 930 954 981 1004 1008 1052 1094 1101 1113 1126 1146 1162 1277 1288 1299 1306 1344 1351 1357 1364 1381 1393 1415 1427 1431 1434 1437 1446 1451 1464 1472 1604 2775 2885 2938 2942 2948 2951 2969 2993 3001 3004 3012 3012 3027 3038 3053 3106", "structure_Å": "Ni1 0.00 0.00 0.48; C2 1.62 0.65 3.72; H3 2.69 0.47 3.84; H4 1.26 1.21 4.60; H5 1.11 -0.32 3.70; C6 1.32 1.38 2.44; N7 0.05 1.39 1.92; C8 -1.12 1.37 2.87; H9 -1.98 1.41 2.17; C10 -1.16 2.65 3.70; H11 -1.09 3.53 3.04; H12 -2.11 2.71 4.25; H13 -0.34 2.69 4.43; C14 -1.36 0.11 3.71; H15 -1.14 -0.80 3.13; H16 -2.43 0.08 3.97; H17 -0.80 0.08 4.65; N18 2.30 1.99 1.75; C19 3.67 2.22 2.29; H20 4.05 3.02 1.61; C21 3.69 2.90 3.66; H22 2.91 3.68 3.72; H23 3.57 2.21 4.50; H24 4.67 3.40 3.79; C25 4.63 1.03 2.17; H26 4.19 -0.17 0.99; H27 4.32 0.20 2.82; H28 5.64 1.33 2.50; Si(s) -0.79 0.74 -1.59; Ni(s) 1.51 0.81 -1.55; Ni(s) 0.16 -1.54 -1.55; Si(s) -1.64 -1.39 0.07; Si(s) 1.91 -1.01 -0.05; Ni(s) -0.38 2.37 0.17; Ni(s) -2.51 0.84 -0.15; Si(s) 1.89 2.56 0.05; Ni(s) 5.31 0.57 0.22"}}, "notes": ["Whatever has over nine atoms other than H is in a wider cell than the rest. Each energy is taken against its own cell's clean slab."], "run_times": ["a search for a fragment's poses with the learned potential PET-MAD (148 atoms): 2,400 s on 16 vCPUs (Intel Xeon).", "a search for a step's saddles with the learned potential PET-MAD (148 atoms): 1,865 s on 16 vCPUs (Intel Xeon).", "rev-vdW-DF2 search for a saddle and its ends in our DFT code, with the learned potential PET-MAD choosing the steps (148 atoms): 4,019 s on 16 vCPUs (Intel Xeon).", "rev-vdW-DF2 relaxation of a slab in our DFT code (120 atoms): 128 s on 16 vCPUs (Intel Xeon).", "rev-vdW-DF2 single point on a slab in our DFT code, with a search for lower electronic states, 3 runs (120 to 148 atoms): 95 to 746 s each on 16 vCPUs (AMD EPYC, Intel Xeon).", "r²SCAN+rVV10 single point on a slab in our DFT code, with a search for lower electronic states, 2 runs (120 to 148 atoms): 383 to 472 s each on 16 vCPUs (AMD EPYC, Intel Xeon).", "optB88-vdW single point on a slab in our DFT code, with a search for lower electronic states, 2 runs (120 to 148 atoms): 124 to 270 s each on 16 vCPUs (AMD EPYC, Intel Xeon).", "RPBE single point on a slab in our DFT code, with a search for lower electronic states, 2 runs (120 to 148 atoms): 119 to 211 s each on 16 vCPUs (Intel Xeon).", "searches for saddles and their ends with a learned potential, and not DFT (148 atoms): 31 s on one shared H100.", "rev-vdW-DF2 force constants of an adsorbate by finite differences in our DFT code, 5 runs (148 atoms): 933 to 1,450 s each on 16 vCPUs (AMD EPYC)."]}